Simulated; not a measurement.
{"formula": "La4RuGa", "space_group": "C2/c", "property": "Mössbauer parameters", "of": {"nucleus": "99Ru"}, "method": {"name": "r²SCAN", "program": "dft", "known_error": "In our tests its isomer shifts missed 11 measured ones by 0.06 mm/s on average, of a range of 1.9."}, "notes": ["The parameters are for atoms at rest. Velocities are for the γ ray of 89.4 keV. The coupling is eQVzz, for the excited level's tabulated quadrupole moment Q of +231 mb (Stone, IAEA, INDC(NDS)-0833, 2021).", "The hyperfine field rests on the calculated magnetic order, leaves out its orbital and dipolar parts, which can be as large, and isn't given as a value. In our tests on two oxides, with parallel spins, it was 0.9 and 2.9 times the measured one.", "The isomer shift is against Ru metal, from the density at the nucleus by a straight line that is fitted to the measured shifts of 11 sites. Four of those are complex ions, which we calculated in salts of our own choice. We haven't compared this nucleus's calculated couplings with measured ones.", "The gradients are those of the magnetic state, whose order, uneven filling of the orbitals or slight distortion can give a site a gradient or an asymmetry that the structure's symmetry forbids."], "caution": "The crystal's structure or ground state is in some doubt; see the notes after the results.", "structure": {"cell": {"a": 9.05, "b": 14.249, "c": 6.396, "beta": 119.32}, "sites": [["La", "8f", 0.1197, 0.1835, 0.0802], ["La", "8f", 0.222, 0.436, 0.3265], ["Ru", "4e", 0, 0.0048, 0.25], ["Ga", "4e", 0, 0.6253, 0.25]], "relaxed_in": "r²SCAN", "starting_structure": "a calculated one from the Alexandria database"}, "values": {"sites": {"Ru": {"isomer_shift_mm_per_s": 0.14, "quadrupole_coupling_mm_per_s": 1.16, "Vzz_1e21_V_per_m2": 14.9, "asymmetry": 0.13, "Vzz_axis": "at 30° to its shortest bond (to La)", "contact_hyperfine_field_T": null}}}, "ground_state": {"method": "r²SCAN", "program": "dft", "energy_above_hull_meV_per_atom": 36, "magnetic_order": "ferromagnetic", "kind_of_order_is_decided_in_this_method": false}, "notes_on_the_results": {"notes": ["At Ru the calculation gives a contact hyperfine field of −4.6 T, counted as positive along the crystal's net spin moment.", "By Löwdin's projections, Ru's d orbitals hold 7.44 electrons, and dxy + dx²−y² − (dxz + dyz)/2 − dz² is −0.06, with z along the axis of Vzz. These counts move charge from anions to cations, so they compare only between sites with like neighbours, and to about 0.03 electron. A positive imbalance makes Vzz more positive, but uneven p orbitals, which aren't counted, often outweigh it.", "The remaining notes are on the crystal's structure and ground state.", "The magnetic order is undecided, since a rougher run with opposed spins, which are slight within the atomic spheres, ended near or below parallel spins and wasn't followed up. DFT often gives a metal weak moments that the real one lacks, so this one's may not be real."]}, "run_times": {"this_property": ["r²SCAN single point with electric field gradients, 2 runs (12 atoms, spin-polarised): 74 s (288 k-points) and 2.6 min (540 k-points) on 16 vCPUs (AMD EPYC).", "r²SCAN single point (12 atoms, 288 k-points, spin-polarised): 2.0 min on 16 vCPUs (AMD EPYC).", "Together these used 93 vCPU-minutes."]}}